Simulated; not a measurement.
{"formula": "Zn2Ge3O8", "space_group": "C2/m", "property": "elastic stiffness", "method": {"name": "r²SCAN, from the stresses under strains of about 1% with the atoms relaxed, at 0 K", "program": "dft", "known_error": "In our tests of r²SCAN on semiconductors and insulators without moments, the bulk modulus was typically 6% from the measured one (167 crystals), and the shear modulus 4%, mostly too high (57)."}, "notes": ["The constants are the independent ones, in Voigt's notation, with x along a and y in the plane of a and b.", "The first three moduli are a polycrystal's, as Hill's means of Reuss's and Voigt's bounds, and they give the sound speeds and the Debye temperature. The hydrostatic bulk modulus is a single crystal's, in the limit of zero pressure. The minimum conductivity is Cahill's estimate of what vibrations alone would carry in the same solid fully disordered, at high temperature, and isn't the crystal's.", "An elastically stable crystal can still have unstable vibrations.", "The remaining notes are on the crystal's structure and ground state.", "The gap in r²SCAN is typically 20 to 30% too narrow, by our tests."], "caution": "Some of these results are doubtful; see the notes after them.", "values": {"bulk_modulus_GPa": 172, "shear_modulus_GPa": 47.5, "young_modulus_GPa": 130, "poisson_ratio": 0.37, "elastically_stable": true, "elastic_constants_GPa": {"C11": 246, "C12": 74.2, "C13": 114, "C22": 381, "C23": 125, "C33": 329, "C44": 92.0, "C55": 67.4, "C66": 11.1, "C15": 20.3, "C25": -10.0, "C35": -52.5, "C46": -24.0}, "density_g_per_cm3": 5.88, "hydrostatic_bulk_modulus_GPa": 168, "bulk_modulus_bounds_GPa": [168, 176], "shear_modulus_bounds_GPa": [18.0, 76.9], "universal_anisotropy_index": 16, "bulk_over_shear_modulus": 3.62, "young_moduli_along_x_y_z_GPa": [180, 328, 202], "linear_compressibilities_along_x_y_z_per_TPa": [2.82, 1.58, 1.56], "longitudinal_sound_speed_km_per_s": 6.32, "transverse_sound_speed_km_per_s": 2.84, "mean_sound_speed_km_per_s": 3.2, "debye_temperature_K": 438, "minimum_lattice_thermal_conductivity_W_per_m_K": 1.4}, "measured": ["Measured on Ge3Zn2O8 (ordered spinel, P4332): density 5.72 g/cm³ (X-ray density)."], "structure": {"cell": {"a": 9.794, "b": 5.693, "c": 4.926, "beta": 101.47}, "sites": [["Zn", "4i", 0.2929, 0, 0.9027], ["Ge", "2a", 0, 0, 0], ["Ge", "4h", 0, 0.2578, 0.5], ["O", "4i", 0.0993, 0, 0.3664], ["O", "4i", 0.3944, 0, 0.6006], ["O", "8j", 0.1137, 0.2261, 0.8645]], "relaxed_in": "r²SCAN", "starting_structure": "a calculated one from the Alexandria database"}, "ground_state": {"method": "r²SCAN", "program": "dft", "energy_above_hull_meV_per_atom": 34, "magnetic_order": "none"}, "notes_on_the_results": {"notes": ["The crystal is so anisotropic that its polycrystal's shear modulus, and what follows from that, is only a rough guide.", "The remaining notes are on the crystal's structure and ground state.", "Another structure of this formula, one from the Materials Project in space group P4_332, lies 28 meV per atom below the crystal."]}, "run_times": {"this_property": ["r²SCAN relaxation in a fixed cell for the elastic constants, 9 runs (13 atoms, 135 k-points): from 8 s (4 steps) to 15 s (5 steps) on 16 vCPUs (AMD EPYC), summing to 1.7 min."]}}